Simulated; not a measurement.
{"formula": "Zr6Au5In", "space_group": "Immm", "property": "Bader charges", "method": {"name": "r²SCAN, with Bader's analysis of the density", "program": "our DFT code", "known_error": "In our tests on over 100 crystals, our DFT code's and VASP's mean charges of an element differed by 0.01 e in the median, and by about 0.3 e at most, in perchlorates, where our DFT code's match a calculation with all the electrons."}, "notes": ["Sites are numbered by element in the order of the structure's list, and are given only where an element's atoms differ by 0.05 e or more.", "A Bader charge is not an oxidation state: in a salt it's usually smaller, and in an alloy it also counts how the atoms share the space.", "Our own script averages the atoms' charges, and gives any maximum of the density on a bond between two like atoms of a non-metal or metalloid to those atoms.", "Electrons between the atoms, as in an electride, count as an atom's unless the density has a maximum there.", "The values leave out spin–orbit coupling."], "caution": "The crystal's structure or ground state is in some doubt; see the notes after the results.", "values": {"mean_charges_e": {"Zr": 1.35, "Au": -1.51, "In": -0.55}, "charges_of_unlike_sites_e": {"Au1": -1.48, "Au2": -1.48, "Au3": -1.57}, "mean_basin_volumes_Å3": {"Zr": 15.4, "Au": 25.0, "In": 22.4}}, "structure": {"cell": {"a": 4.404, "b": 8.268, "c": 13.181}, "sites": [["Zr", "4g", 0, 0.2375, 0], ["Zr", "8l", 0, 0.2567, 0.3304], ["Au", "2b", 0, 0.5, 0.5], ["Au", "4i", 0, 0, 0.1723], ["Au", "4j", 0.5, 0, 0.341], ["In", "2c", 0.5, 0.5, 0]], "relaxed_in": "r²SCAN", "starting_structure": "a calculated one from the Alexandria database"}, "ground_state": {"method": "r²SCAN", "program": "our DFT code", "energy_above_hull_meV_per_atom": 65, "magnetic_order": "antiferromagnetic", "kind_of_order_is_decided_in_this_method": false}, "notes_on_the_results": {"notes": ["The remaining notes are on the crystal's structure and ground state.", "The magnetic order is undecided, since the lowest states are too close to rank with confidence. DFT often gives a metal weak moments that the real one lacks, so this one's may not be real."]}, "run_times": {"this_property": ["Our DFT code, r²SCAN single point with Bader charges, 2 runs (24 atoms, 200 k-points, spin-polarised): 1.9 to 2.0 min each on 16 vCPUs."]}}